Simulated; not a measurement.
{"formula": "Ti8C3ON3", "space_group": "R-3m", "property": "electric field gradients and quadrupole couplings", "method": {"name": "r²SCAN", "program": "dft", "known_error": "In our tests on 74 crystals, 83 quadrupole couplings of various elements lay typically 10% from the measured ones, and within 25% four times in five, though small ones can be far off."}, "notes": ["The gradients are for atoms at rest. Vzz is the tensor's principal value of largest size. A coupling is the size of eQVzz/h, for the isotope's tabulated quadrupole moment Q (Stone, IAEA, INDC(NDS)-0833, 2021). A site's number counts its element's sites in the structure's order."], "caution": "Some of these results are doubtful; see the notes after them.", "structure": {"cell": {"a": 6.042, "c": 14.72}, "sites": [["Ti", "6c", 0, 0, 0.2485], ["Ti", "18h", 0.1652, 0.8348, 0.5824], ["C", "9d", 0.5, 0, 0.5], ["O", "3b", 0, 0, 0.5], ["N", "9e", 0.5, 0, 0]], "relaxed_in": "r²SCAN", "starting_structure": "a calculated one from the Alexandria database"}, "values": {"sites": {"Ti1": {"Vzz_1e21_V_per_m2": 0.24, "asymmetry": 0.0, "isotope": "49Ti", "quadrupole_coupling_size_MHz": 1.4, "highest_NQR_line_MHz": 0.301}, "Ti2": {"Vzz_1e21_V_per_m2": 5.58, "asymmetry": 0.07, "isotope": "49Ti", "quadrupole_coupling_size_MHz": 33.3, "highest_NQR_line_MHz": 7.13}, "C": {"Vzz_1e21_V_per_m2": 0.25, "asymmetry": 0.56}, "O": {"Vzz_1e21_V_per_m2": 0.59, "asymmetry": 0.0, "isotope": "17O", "quadrupole_coupling_size_MHz": 0.363, "highest_NQR_line_MHz": 0.109}, "N": {"Vzz_1e21_V_per_m2": 0.34, "asymmetry": 0.29, "Vzz_axis": "at 76° to its shortest bond (to Ti)", "isotope": "14N", "quadrupole_coupling_size_MHz": 0.169, "highest_NQR_line_MHz": 0.139}}}, "ground_state": {"method": "r²SCAN", "program": "dft", "energy_above_hull_meV_per_atom": 75, "magnetic_order": "none"}, "notes_on_the_results": {"notes": ["By Löwdin's projections, N's p orbital along the axis of Vzz holds 1.43 electrons, and the two across it 1.44 each on average. These counts move charge from anions to cations, so they compare only between sites with like neighbours, and to about 0.03 electron. In our tests an imbalance of under 0.2 electron followed the gradient poorly.", "At Ti1, Ti2, C and O, a coarser mesh of k-points may change the gradient by up to a quarter, or by 0.04 × 10²¹ V/m² where it is small."]}, "run_times": {"this_property": ["r²SCAN single point with electric field gradients (15 atoms, 11×11×11 k-mesh): 12 s on 16 vCPUs (AMD EPYC).", "r²SCAN single point with electric field gradients (15 atoms, 8×8×8 k-mesh): 27 s on 4 vCPUs (Intel Xeon).", "r²SCAN single point (15 atoms, 8×8×8 k-mesh): 39 s on 4 vCPUs (Intel Xeon).", "Together these used 7.6 vCPU-minutes."]}}